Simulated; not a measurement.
{"formula": "UZr4N5", "space_group": "I4/m", "property": "relaxed structure and formation energy", "method": {"name": "r²SCAN", "program": "dft", "known_error": "On compounds of Pa to Cm in our tests, with or without rVV10, it missed over 50 measured formation enthalpies by 0.07 to 0.08 eV per atom and 147 volumes by 2.2% on average. Its competing phases and elements may have used any of our builds. Put on one zero, their energies agreed within 0.13 meV per atom in nine of ten, but about one magnetic run in fifty ended in another state."}, "notes": ["A learned potential took the relaxation's first steps, and DFT finished it. No distortion of lower symmetry was looked for, except any that an order of spins or orbitals brings, so the crystal may be unstable against one.", "The hull is built from a list of measured and predicted phases of these elements, in the same method. Most of those were relaxed by a learned potential and then loosely by DFT, which in a few left the potential's cell as it was.", "In our tests the cohesive energies of 22 transition metals missed by 0.4 eV per atom on average, and a compound carries its elements' errors in proportion.", "In our tests the cohesive energies of Th to Cm missed by up to 1 eV per atom.", "The states at the Fermi level are averaged over about 0.1 eV.", "A label such as N1 counts that element's sites, in the structure's order.", "The formation energy is relative to α-U, ω-Zr (lower in r²SCAN than its usual form) and N₂ molecules.", "Our list of phases has no other structure of this formula, so none was compared.", "A partly filled 5f shell has several states in r²SCAN, and a calculation can end in one that is up to 0.1 eV per atom above the lowest, with another gap and another ranking of the magnetic orders. In our tests, r²SCAN's volumes for metals with moments on uranium ran from 4% too small to 7% too large. In our tests against measurement, r²SCAN bound U₂N₃ too strongly, by 0.12 to 0.15 eV per atom, though it had UN's formation energy right.", "The moments on uranium are the spins alone, without the orbital moment, which opposes the spin and is usually as large or larger. The real moments on uranium, and their order, may be quite different, and in many such metals they vanish.", "Uranium has no stable isotope, so this crystal is radioactive.", "Spin–orbit coupling, which is left out, splits the 5f bands of uranium, and DFT can miss strong correlation in them, so the real states at the Fermi level may be quite different."], "caution": "Some of these results are doubtful; see the notes after them.", "values": {"formation_energy_eV_per_atom": -1.859, "energy_above_hull_meV_per_atom": 27, "cohesive_energy_eV_per_atom": 7.08, "band_gap_eV": 0.0, "states_at_fermi_level_per_eV_per_atom": 0.39, "unenhanced_sommerfeld_coefficient_mJ_per_K2_per_mol_of_atoms": 0.92, "density_g_per_cm3": 8.93, "volume_Å3_per_atom": 12.51, "magnetic_order": "antiferromagnetic", "kind_of_order_is_decided_in_this_method": false, "net_moment_μB_per_formula_unit": 0.0, "dimensions_of_bonding": 3, "is_polar": false, "nearest_neighbours_Å": {"Zr–N": 2.28, "U–N": 2.3}, "neighbours": {"U": "6 N (4 at 2.30 and 2 at 2.33 Å) and 12 Zr (8 at 3.28 and 4 at 3.31 Å) [UN₆ octahedron]", "Zr": "6 N at 2.28 to 2.36 Å, 9 Zr at 3.21 to 3.35 Å and 3 U (2 at 3.28 and 1 at 3.31 Å) [ZrN₆ octahedron]", "N1": "4 Zr at 2.31 Å and 2 U at 2.33 Å", "N2": "5 Zr (1 at 2.28, 3 at 2.33 and 1 at 2.36 Å) and 1 U at 2.30 Å"}, "lowest_mixture_of_other_formulas": [{"formula": "ZrN", "space_group": "P6_3/mmc", "share_of_atoms": 0.6, "formation_energy_eV_per_atom": -1.953, "structure_is_from": "our own calculations"}, {"formula": "UZrN2", "space_group": "R-3m", "share_of_atoms": 0.4, "formation_energy_eV_per_atom": -1.786, "structure_is_from": "the Materials Project"}], "energy_above_that_mixture_meV_per_atom": 27}, "structure": {"cell": {"a": 7.32, "c": 4.668}, "sites": [["U", "2a", 0, 0, 0], ["Zr", "8h", 0.1986, 0.4064, 0], ["N", "2b", 0, 0, 0.5], ["N", "8h", 0.1004, 0.7021, 0]], "relaxed_in": "r²SCAN", "before_relaxation": {"source": "a calculated one from the Alexandria database", "space_group": "I4/m", "cell": {"a": 7.351, "c": 4.699}, "sites": [["U", "2a", 0, 0, 0], ["Zr", "8h", 0.1989, 0.407, 0], ["N", "2b", 0, 0, 0.5], ["N", "8h", 0.0997, 0.7041, 0]]}}, "notes_on_the_results": {"notes": ["Through its 6 N, U shares edges with 12 Zr, and corners with 2 U (U–N–U 180°) and 4 Zr. Through its 6 N, Zr shares edges with 3 U and 9 Zr, and corners with 1 U and 5 Zr (Zr–N–Zr 177 to 180°).", "The ZrN in the mixture lies 16 meV per atom below a measured form, which is in space group Fm-3m (COD 1538058).", "The relaxed crystal is itself among the listed phases, one from Alexandria.", "The magnetic order is undecided, since the lowest states are too close to rank with confidence. DFT often gives a metal weak moments that the real one lacks, so this one's may not be real.", "Its bands and formation energy have no values with spin–orbit coupling, since the further runs for that didn't find the crystal's magnetic state again. Those runs have no gap, with the coupling or without it."]}, "run_times": {"relaxation_and_ground_state": ["The learned potential PET-OMat, first guess at the structure, which DFT may not use (10 atoms): 12 s on 4 vCPUs (AMD EPYC).", "r²SCAN single point, 15 runs: from 7 s (10 atoms, 96 k-points, spin-polarised, light settings) to 82 s (20 atoms, 128 k-points, spin-polarised, light settings) on 4 vCPUs (Intel Xeon), summing to 7.3 min.", "r²SCAN single point, 2 runs (spin-polarised): 13 s (20 atoms, 384 k-points) and 24 s (40 atoms, 192 k-points) on 16 vCPUs (AMD EPYC).", "r²SCAN relaxation (10 atoms, 320 k-points, spin-polarised, 7 steps): 4.7 min on 4 vCPUs (Intel Xeon 6975P-C).", "r²SCAN relaxation, 5 runs (spin-polarised): from 62 s (20 atoms, 144 k-points, 4 steps) to 5.2 min (40 atoms, 192 k-points, 5 steps) on 16 vCPUs, summing to 13 min.", "r²SCAN relaxation, 4 runs (spin-polarised): from 27 s (40 atoms, 72 k-points, 5 steps) to 59 s (20 atoms, 144 k-points, 10 steps) on one H100 GPU, summing to 3.0 min.", "r²SCAN single point (20 atoms, 128 k-points, spin-polarised, light settings): 16 s on one H100 GPU.", "r²SCAN single point, 3 runs (spin-polarised, light settings): from 70 s (40 atoms, 4×4×4 k-mesh) to 5.8 min (20 atoms, 96 k-points) on 4 vCPUs, summing to 9.1 min.", "r²SCAN single point (40 atoms, 64 k-points, spin-polarised, light settings): 97 s on 16 vCPUs (Intel Xeon).", "r²SCAN single point with band energies (20 atoms, 384 k-points, bands at 150 k-points, spin-polarised): 80 s on 4 vCPUs (AMD EPYC 9R14).", "r²SCAN single point with density of states (20 atoms, 108 k-points, 864-point k-mesh for the density of states, spin-polarised): 66 s on 4 vCPUs (Intel Xeon Platinum 8488C).", "r²SCAN+SOC single point with density of states (20 atoms, 108 k-points, 864-point k-mesh for the density of states): 7 s on one H100 GPU.", "Together these used 5.7 vCPU-hours and 3.4 min of an H100."]}}